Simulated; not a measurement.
{"formula": "Ag2ICl", "space_group": "I-42d", "property": "Bader charges", "method": {"name": "r²SCAN+rVV10, with Bader's analysis of the density", "program": "our DFT code", "known_error": "In our tests on over 100 crystals, our DFT code's and VASP's mean charges of an element differed by 0.01 e in the median, and by about 0.3 e at most, in perchlorates, where our DFT code's match a calculation with all the electrons."}, "notes": ["A Bader charge is not an oxidation state: in a salt it's usually smaller, and in an alloy it also counts how the atoms share the space.", "Our own script averages the atoms' charges, and gives any maximum of the density on a bond between two like atoms of a non-metal or metalloid to those atoms.", "The values leave out spin–orbit coupling.", "The remaining notes are on the crystal's structure and ground state.", "r²SCAN+rVV10 puts Cu's and Ag's filled d levels too high, so such a compound's gap is typically 1 to 2 eV too narrow, and can close.", "With spin–orbit coupling a gap in r²SCAN+rVV10 is usually too narrow, so it needn't be nearer the real one than the gap without."], "structure": {"cell": {"a": 6.05, "c": 13.096}, "sites": [["Ag", "8d", 0.2828, 0.25, 0.125], ["I", "4a", 0, 0, 0], ["Cl", "4b", 0, 0, 0.5]], "relaxed_in": "r²SCAN+rVV10", "starting_structure": "a calculated one from the Open Quantum Materials Database"}, "values": {"mean_charges_e": {"Ag": 0.46, "I": -0.33, "Cl": -0.59}, "mean_basin_volumes_Å3": {"Ag": 24.5, "I": 42.6, "Cl": 28.2}}, "ground_state": {"method": "r²SCAN+rVV10", "program": "our DFT code", "energy_above_hull_meV_per_atom": 58, "magnetic_order": "none"}, "run_times": {"this_property": ["Our DFT code, r²SCAN+rVV10 single point with Bader charges (8 atoms, 144 k-points): 22 s on 4 vCPUs (Intel Xeon)."]}}